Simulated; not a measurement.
{"film": "amorphous Si₄O₅N₂", "guest": "La", "charge": "+1", "method": "Plane-wave PAW DFT in our DFT code, at Γ, in fixed periodic cells with one added atom of the guest. Many starts were proposed by a learned potential, and r²SCAN found every structure here, with a cutoff of 330 eV, coarse grids and a held total spin. Energies are single points at those structures, with a free spin and the program's search for lower electronic states, in r²SCAN, r²SCAN+rVV10 and PBEsol at 570 eV, and in HSE06 and DD-PBE0 at 510 eV. (The cutoffs are smooth, and the program's warnings quote their upper ends, 10% higher.) Another method may prefer another site, spin or path than r²SCAN's. DD-PBE0 is PBE0 with 1/ε∞ of exact exchange, here 0.39. A full shell with a wide gap was tested for a magnetic state only in r²SCAN. There is no spin–orbit coupling, and no thermal or zero-point term. A cell's highest filled and lowest empty Kohn–Sham levels are given where they lie at the guest, shifted for its images, which can put them outside the gap.", "cells": "The film is modelled by 6 periodic cells, with no surface, which were chosen from 32 for a low energy, a wide gap and few dangling bonds. First learned NEP potentials quenched them from the melt at a median rate of about 4 K/ps and a chosen density, with springs against gas molecules, and the learned PET-MAD-S 1.6 annealed those. r²SCAN, in an earlier build of our DFT code, then aged each by keeping whichever of over 100 local disturbances lowered it, and r²SCAN+rVV10 relaxed it to zero stress. This record uses 2 of them.", "check_against_measurements": "This film and charge haven't been checked. In the method's main check, which it missed, singly charged ions' barriers in SiO₂ and As₂Se₃ were about a quarter too low. Six looser comparisons were from 56% too low to 31% too high, and four disputed or doubtful measurements were missed by factors of 2 to 9.", "known_errors": "Cells' barriers scatter by a median 21% of their mean. A missed chain leaves a barrier too high, and a missed site too low. Searched twice as hard from another seed, 11 barriers under 2.8 eV moved by a mean of 7% (37% at worst). Higher ones are usually too high: 11 moved by a mean of 12% (39% at worst), mostly downwards. The RPA, at r²SCAN's structures, differed from 113 full shells' barriers by a mean of 4%, and VASP's r²SCAN from 14 barriers by 1%. In cells four times as large, 9 barriers at charge +1 moved by a mean of 1.4%, and 3 other saddles weren't found again. Real films have rarer and deeper traps, and other defects, than a few small cells do.", "film_alone": {"atoms_in_a_cell": {"N": 20, "O": 50, "Si": 40}, "density_g_per_cm3": 2.5, "r²SCAN_permittivity_at_Γ_as_a_median_of_three_cells": {"static": 4.71, "optical": 2.55}, "gap_at_Γ_eV": {"r²SCAN": 4.7, "r²SCAN+rVV10": 4.6, "PBEsol": 4.09, "HSE06": 5.65, "DD-PBE0": 7.7}}, "definitions": "A cell's barrier is the highest top on the lowest chain of hops found that takes the guest from its lowest site to a site at least 10 Å away, and counts from the lowest site. The search, in r²SCAN, pulled the guest from the low sites in many directions, ran elastic bands between some of them, converged the saddles that mattered, and relaxed to both sides of each. The other methods were run only at the first site and r²SCAN's one or two highest tops, so they can miss their own highest. It's that atom's own barrier, with no field and no other defect. The charge is the whole cell's, and the barrier has no correction for its images. The film's strain energy is that of its atoms as they stand, with the guest taken away, over the untouched film. Its lasting change compares the last site with the first, each emptied and relaxed. Two of the film's atoms count as bonded up to 0.33 Å over their covalent radii's sum, unless both are Si, Ge, B or P and they share two or more N, O or C neighbours. A bond is listed as broken or made only if their distance also changes by over 0.5 Å, and a metal's contacts with metals, Si or Ge aren't listed.", "this_charge's_mean_energy_over_the_stablest_at_mid-gap_eV": {"r²SCAN": 0.0, "HSE06": 0.0}, "mean_barrier_eV": {"r²SCAN": 4.12, "r²SCAN+rVV10": 4.12, "PBEsol": 3.86, "HSE06": 4.12, "DD-PBE0": 4.25}, "methods_spread_percent_of_r²SCAN's": 9, "methods_agree_on_the_cells'_order": true, "rates": {"about": "log₁₀ of the rate a second of such a move, from each method's mean barrier, with an assumed prefactor of 10¹³ a second, no field, and the film and the charge unchanged. An error of 0.2 eV is 1.5 powers of ten at 400 °C.", "100 °C": {"r²SCAN": -42.6, "r²SCAN+rVV10": -42.6, "PBEsol": -39.1, "HSE06": -42.6, "DD-PBE0": -44.4, "r²SCAN's_slowest_and_fastest_cells": [-50.2, -35.1]}, "400 °C": {"r²SCAN": -17.8, "r²SCAN+rVV10": -17.8, "PBEsol": -15.9, "HSE06": -17.8, "DD-PBE0": -18.8, "r²SCAN's_slowest_and_fastest_cells": [-22.0, -13.7]}}, "by_cell": {"cell 1": {"search": "7 paths that a learned potential proposed, 732 pulls (113 of them drawing together atoms of the film that had lost a bond) and 24 bands met 140 sites and 54 converged saddles, in 20,514 force calls, of which the last 7,457 gained little or nothing.", "barrier_eV": {"r²SCAN": 3.56, "r²SCAN+rVV10": 3.57, "PBEsol": 3.32, "HSE06": 3.55, "DD-PBE0": 3.68}, "r²SCAN": {"lowest_site": {"film's_bonds_changed": {"broken": {"Si–N": 2, "Si–O": 2}, "made": {"Si–N": 1, "Si–O": 1, "Si–Si": 1}}, "neighbours_Å": "O 2.16, N 2.38, O 2.53, O 2.76, O 2.77, O 3.29", "cell's_moment_μB": 0, "lowest_empty_level": {"over_the_film's_valence_edge_eV": 3.43, "share_on_the_guest": 0.93}, "film's_strain_energy_eV": 7.14, "atoms_within_3.6_Å_of_the_guest_xyz": "O -1.06 -1.60 0.99; N -1.86 1.21 -0.88; O -0.31 0.12 -2.51; O 0.47 -2.12 -1.71; O 0.66 2.68 -0.15; O 0.04 -0.62 3.04; Si -1.76 0.96 -2.53; Si -1.22 -1.58 2.59; O 2.76 1.56 0.87; Si 0.05 -1.36 -3.09; O 1.23 1.62 2.88"}, "highest_top": {"distance_from_the_lowest_site_Å": 10.3, "film's_bonds_changed_since_then": {"broken": {"Si–N": 1, "Si–O": 1, "Si–Si": 1}, "made": {"Si–N": 1, "Si–O": 1, "Si–Si": 1}}, "neighbours_Å": "O 2.05, O 2.39, O 2.92, O 3.14, O 3.33", "guest's_Bader_charge_e": 2.29, "cell's_moment_μB": 0, "lowest_empty_level": {"over_the_film's_valence_edge_eV": 1.89, "share_on_the_guest": 0.98}, "film's_strain_energy_eV": 8.72, "atoms_within_3.6_Å_of_the_guest_xyz": "O 0.61 1.85 -0.63; O 0.99 0.58 2.10; O -0.10 -1.70 2.38; O -2.80 -0.58 1.29; O 3.06 -1.12 0.68; Si 0.80 -0.63 3.22; O 2.03 -2.62 -1.00; O 2.62 2.13 0.81; O -2.04 -2.85 0.37; Si 1.90 2.01 2.24"}, "hops": [{"top_eV": 1.15, "neighbours_at_the_top_Å": "O 2.12, O 2.57, O 2.57, O 2.72, O 2.96, O 3.00", "next_site_eV": 0.46, "neighbours_there_Å": "O 2.17, O 2.54, N 2.56, O 2.67, O 2.70, O 2.78, O 2.99, O 3.00", "guest_moves_Å": 2.8, "film's_largest_move_Å": 1.2}, {"top_eV": 2.26, "neighbours_at_the_top_Å": "O 2.36, N 2.40, O 2.49, O 2.53, O 2.60, O 2.92, O 3.02", "next_site_eV": 1.55, "neighbours_there_Å": "N 2.22, O 2.52, O 2.59, O 2.64, O 2.65, O 2.72, O 3.07, O 3.22", "guest_moves_Å": 0.3, "film's_largest_move_Å": 2.8}, {"top_eV": 3.38, "neighbours_at_the_top_Å": "N 2.33, O 2.43, O 2.51, O 2.62, O 2.63", "next_site_eV": 1.8, "neighbours_there_Å": "N 2.18, O 2.59, N 2.81, O 2.82, O 2.92, N 3.10, N 3.12", "guest_moves_Å": 5.5, "film's_largest_move_Å": 0.6}, {"top_eV": 2.41, "neighbours_at_the_top_Å": "N 2.34, N 2.67, O 2.67, O 2.72, O 2.76, O 2.89, O 2.90", "next_site_eV": 1.58, "neighbours_there_Å": "O 2.28, N 2.51, N 2.67, O 2.76, O 2.78, O 2.89, O 2.95", "guest_moves_Å": 1.8, "film's_largest_move_Å": 1.4, "lesser_sites_passed": 1}, {"top_eV": 3.56, "neighbours_at_the_top_Å": "O 2.05, O 2.39, O 2.92, O 3.14, O 3.33", "next_site_eV": 3.15, "neighbours_there_Å": "O 2.06, O 2.49, O 2.59, O 2.63, O 2.66, O 2.99", "guest_moves_Å": 4.1, "film's_largest_move_Å": 0.5}], "film's_bonds_changed_at_the_end": {"broken": {"Si–N": 1, "Si–O": 1, "Si–Si": 1}, "made": {"Si–N": 1, "Si–O": 2, "Si–Si": 1}}, "lasting_change_in_the_film_eV": 0.65}}, "cell 2": {"search": "11 paths that a learned potential proposed, 765 pulls (100 of them drawing together atoms of the film that had lost a bond) and 38 bands met 151 sites and 78 converged saddles, in 26,021 force calls, of which the last 7,306 gained little or nothing.", "barrier_eV": {"r²SCAN": 4.68, "r²SCAN+rVV10": 4.67, "PBEsol": 4.39, "HSE06": 4.69, "DD-PBE0": 4.83}, "r²SCAN": {"lowest_site": {"film's_bonds_changed": {"broken": {"Si–N": 2, "Si–O": 2}, "made": {"Si–N": 1, "Si–O": 1, "Si–Si": 1}}, "neighbours_Å": "O 2.20, N 2.43, O 2.62, O 2.69, O 2.81, O 2.93, N 3.07, N 3.27, O 3.28", "cell's_moment_μB": 0, "lowest_empty_level": {"over_the_film's_valence_edge_eV": 3.16, "share_on_the_guest": 0.94}, "film's_strain_energy_eV": 6.42, "atoms_within_3.6_Å_of_the_guest_xyz": "O 1.13 1.80 0.57; N -2.41 0.29 -0.08; O 1.47 -1.23 1.78; O -1.02 1.58 -1.92; O 1.27 -2.49 -0.30; O 0.39 0.79 2.79; N -0.55 -1.95 -2.31; Si 0.64 2.27 2.03; Si -2.56 1.51 -1.23; N 1.58 1.53 -2.42; O 2.02 -1.18 -2.29; Si 1.07 -2.45 -1.93; Si 2.40 -2.29 0.90; O -0.87 2.85 1.81; Si 1.60 -0.24 3.10; Si 0.07 1.53 -3.17; O -1.59 -2.93 1.30"}, "highest_top": {"distance_from_the_lowest_site_Å": 6.7, "film's_bonds_changed_since_then": {"broken": {"Si–N": 1, "Si–O": 1}, "made": {"Si–O": 2}}, "neighbours_Å": "O 2.39, O 2.41, O 2.47, N 2.60, O 2.61, O 2.71", "cell's_moment_μB": 0, "lowest_empty_level": {"over_the_film's_valence_edge_eV": 1.31, "share_on_the_guest": 0.95}, "film's_strain_energy_eV": 8.52, "atoms_within_3.6_Å_of_the_guest_xyz": "O 0.84 1.85 -1.26; O -0.83 -1.84 -1.31; O 1.79 1.38 1.00; N -0.07 -2.26 1.29; O 0.59 -0.13 2.54; O -1.51 1.42 -1.74; Si -1.12 -2.81 0.04; Si 1.32 2.75 0.11; Si -0.21 1.89 -2.54; Si -0.32 -1.52 2.83; Si 1.78 1.03 2.62; O 1.35 -1.60 -2.59; N -0.14 3.38 0.75; O 3.25 -0.29 -1.50"}, "hops": [{"top_eV": 2.84, "neighbours_at_the_top_Å": "O 2.10, O 2.39, O 2.42, N 2.79, N 2.90", "next_site_eV": 1.7, "neighbours_there_Å": "O 2.14, O 2.54, O 2.56, O 2.65, O 2.83, N 2.90, N 2.92, O 3.14", "guest_moves_Å": 3.9, "film's_largest_move_Å": 1.0}, {"top_eV": 3.57, "neighbours_at_the_top_Å": "O 2.42, O 2.44, O 2.54, N 2.56, O 2.68, O 2.70, O 2.95, O 3.20", "next_site_eV": 1.81, "neighbours_there_Å": "O 2.20, O 2.53, O 2.56, O 2.57, N 2.62, O 2.83, O 2.95, O 2.97, O 3.14", "guest_moves_Å": 2.0, "film's_largest_move_Å": 1.7, "lesser_sites_passed": 1}, {"top_eV": 4.68, "neighbours_at_the_top_Å": "O 2.39, O 2.41, O 2.47, N 2.60, O 2.61, O 2.71", "next_site_eV": 2.97, "neighbours_there_Å": "O 2.41, O 2.43, O 2.62, O 2.74, O 2.78, O 3.00", "guest_moves_Å": 5.8, "film's_largest_move_Å": 1.2, "lesser_sites_passed": 1}, {"top_eV": 3.13, "neighbours_at_the_top_Å": "O 2.45, O 2.50, O 2.67, O 2.76, O 2.88, O 2.94, N 2.95, O 3.17", "next_site_eV": 1.67, "neighbours_there_Å": "O 2.14, O 2.63, O 2.66, O 2.68, O 2.74, N 2.81, O 2.94", "guest_moves_Å": 1.8, "film's_largest_move_Å": 1.3, "lesser_sites_passed": 1}], "film's_bonds_changed_at_the_end": {"broken": {"Si–O": 2}, "made": {"Si–O": 2}}, "lasting_change_in_the_film_eV": 3.35}}}, "doubts": ["Some of these results are doubtful; see the notes after them."], "notes_on_the_results": {"doubts": ["In cell 2 the guest leaves the film damaged, so a lower way probably exists, which may be a collective one."]}, "run_times": ["further relaxations at one charge, in r²SCAN at the searches' cutoff, in our DFT code, 2 runs (111 atoms): 1,216 to 1,392 s each on 8 vCPUs (AMD EPYC).", "a stretch of the search for hops, in r²SCAN at the searches' cutoff, in our DFT code, 8 runs (111 atoms): 1,740 to 8,313 s each on 16 vCPUs (AMD EPYC, Intel Xeon).", "searches for saddles and their ends with a learned potential, and not DFT, 4 runs (111 atoms): 392 to 619 s each on one shared H100.", "saddles from proposed paths, in r²SCAN at the searches' cutoff, in our DFT code, 2 runs (111 atoms): 4,824 to 7,781 s each on 8 vCPUs (AMD EPYC, Intel Xeon).", "bands that could complete a lower chain, in r²SCAN at the searches' cutoff, in our DFT code, 4 runs (111 atoms): 43 to 110 s each on one H100.", "a stretch of the search for hops, in r²SCAN at the searches' cutoff, in our DFT code, 2 runs (111 atoms): 1,174 to 1,204 s each on one H100.", "single points in r²SCAN, with the search for lower states, in our DFT code, 8 runs (110 to 111 atoms): 80 to 995 s each on 8 vCPUs (AMD EPYC 9755, Intel Xeon 6975P-C).", "single points in r²SCAN, then r²SCAN+rVV10, then PBEsol, with the search for lower states, in our DFT code, 5 runs (111 atoms): 130 to 171 s each on 8 vCPUs (AMD EPYC 9755, Intel Xeon 6975P-C).", "single points in HSE06, then DD-PBE0, with the search for lower states, in our DFT code, 5 runs (111 atoms): 29 to 50 s each on one H100.", "relaxations of the film with the guest taken out, in r²SCAN at the searches' cutoff, in our DFT code, 2 runs (110 atoms): 151 to 407 s each on 4 vCPUs (AMD EPYC 9755)."]}